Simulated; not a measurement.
{"formula": "GeTeSe", "space_group": "P1", "property": "relaxed structure and formation energy", "method": {"name": "r²SCAN+rVV10", "program": "dft", "known_error": "On layered crystals in our tests, it missed measured formation enthalpies by 0.08 eV per atom and volumes by 1.9% on average. Its competing phases and elements may have used any of our builds. Put on one zero, their energies agreed within 0.13 meV per atom in nine of ten, but about one magnetic run in fifty ended in another state."}, "notes": ["The values with spin–orbit coupling rest on a further run, with no atom moved. All the others leave it out.", "The hull is built from a list of measured and predicted phases of these elements, in the same method. Most of those were relaxed by a learned potential and then loosely by DFT, which in a few left the potential's cell as it was.", "A label such as Ge1 counts that element's sites, in the structure's order.", "The formation energy is relative to diamond Ge, trigonal Te and trigonal Se.", "Our list of phases has no other structure of this formula, so none was compared."], "caution": "Some of these results are doubtful; see the notes after them.", "structure": {"cell": {"a": 3.849, "b": 6.477, "c": 7.692, "alpha": 97.2, "beta": 102.47, "gamma": 90.5}, "sites": [["Ge", "1a", 0, 0, 0], ["Ge", "1a", 0.1528, 0.5751, 0.292], ["Te", "1a", 0.0392, 0.1877, 0.3216], ["Te", "1a", 0.4128, 0.1046, 0.8005], ["Se", "1a", 0.02, 0.6314, 0.9882], ["Se", "1a", 0.7349, 0.7234, 0.4626]], "relaxed_in": "r²SCAN+rVV10", "before_relaxation": {"source": "a calculated one from the Alexandria database", "space_group": "P1", "cell": {"a": 3.913, "b": 6.597, "c": 7.967, "alpha": 98.65, "beta": 102.72, "gamma": 90.49}, "sites": [["Ge", "1a", 0, 0, 0], ["Ge", "1a", 0.1639, 0.5867, 0.2877], ["Te", "1a", 0.0429, 0.201, 0.3159], ["Te", "1a", 0.4109, 0.097, 0.8036], ["Se", "1a", 0.0248, 0.6334, 0.9888], ["Se", "1a", 0.7478, 0.7396, 0.4539]]}}, "values": {"formation_energy_eV_per_atom": -0.102, "energy_above_hull_meV_per_atom": 72, "cohesive_energy_eV_per_atom": 3.19, "band_gap_eV": 0.44, "gap_is_direct": false, "least_direct_gap_eV": 0.61, "density_g_per_cm3": 4.99, "volume_Å3_per_atom": 30.94, "magnetic_order": "none", "formation_energy_with_spin_orbit_eV_per_atom": -0.101, "band_gap_with_spin_orbit_eV": 0.42, "least_direct_gap_with_spin_orbit_eV": 0.54, "dimensions_of_bonding": 2, "is_polar": true, "nearest_neighbours_Å": {"Ge–Se": 2.36, "Ge–Te": 2.58}, "neighbours": {"Ge1": "1 Se at 2.38 Å and 3 Te (1 at 2.58 and 2 at 2.59 Å) [GeSeTe₃ tetrahedron, angles 96 to 122°]", "Ge2": "3 Se (1 at 2.36, 1 at 2.42 and 1 at 2.46 Å) and 1 Te at 2.59 Å [GeSe₃Te tetrahedron, angles 98 to 114°]", "Te1": "2 Ge at 2.59 Å (104° apart)", "Te2": "2 Ge at 2.58 and 2.59 Å (96° apart)", "Se1": "2 Ge at 2.36 and 2.38 Å (104° apart)", "Se2": "2 Ge at 2.42 and 2.46 Å (104° apart)"}, "shortest_distances_of_other_pairs_Å": {"Ge–Ge": 3.74}, "lowest_mixture_of_other_formulas": [{"formula": "GeSe2", "space_group": "I-42d", "share_of_atoms": 0.5, "formation_energy_eV_per_atom": -0.301, "structure_is_from": "the Materials Project"}, {"formula": "GeTe", "space_group": "R-3m", "share_of_atoms": 0.333, "formation_energy_eV_per_atom": -0.069, "structure_is_from": "Alexandria"}, {"formula": "Te", "share_of_atoms": 0.167}], "energy_above_that_mixture_meV_per_atom": 72}, "measured": ["Measured on GeSeTe (α): density 5.6 g/cm³.", "Measured on GeSeTe (β): density 5.2 g/cm³ (after shock compression).", "Measured on GeSeTe (β): density 5.2 g/cm³ (phase obtained by shock compression)."], "notes_on_the_results": {"notes": ["DFT reaches this structure both by itself and after a learned potential has taken the relaxation's first steps. No distortion of lower symmetry was looked for, except any that an order of spins or orbitals brings, so the crystal may be unstable against one.", "With a gap as narrow as this crystal's, r²SCAN+rVV10 can put the wrong valley lowest, as it does in Ge.", "Through its 3 Te and 1 Se, Ge1 shares corners with 4 Ge (Ge–Se/Te–Ge 96 to 104°). Through its 1 Te and 3 Se, Ge2 shares corners with 4 Ge (Ge–Se/Te–Ge 104°).", "The strongest bonds, judged by their lengths, form layers, and the shortest contact between those is Te–Te at 3.76 Å.", "No moments survive from a start with parallel spins.", "The band gap is indirect, from the zone-boundary point k = (0, 0.5, −0.5) to the zone-boundary point k = (0.5, 0.5, −0.5). The least direct gap lies at a point near k = (0, 0.34, 0.15). Here k is in the reciprocal axes of the conventional cell.", "In r²SCAN+rVV10, a gap as narrow as this crystal's is often half the real one, or less."]}, "run_times": {"relaxation_and_ground_state": ["The learned potential PET-MAD, first guess at the structure, which DFT may not use (6 atoms): 14 s on 4 vCPUs (AMD EPYC).", "r²SCAN+rVV10 single point, 3 runs (6 atoms): from 10 s (72 k-points) to 22 s (54 k-points, spin-polarised) on 4 vCPUs (AMD EPYC), summing to 51 s.", "r²SCAN+rVV10 relaxation, 4 runs (6 atoms): from 10 s (54 k-points, 7 steps) to 24 s (224 k-points, 7 steps) on 16 vCPUs (AMD EPYC), summing to 69 s.", "r²SCAN+rVV10 single point with band energies, 2 runs (6 atoms, 128 k-points): 6 s (bands at 60 k-points) and 18 s (bands at 380 k-points) on 16 vCPUs (AMD EPYC).", "r²SCAN+rVV10 single point with band energies (6 atoms, 128 k-points, bands at 15 k-points): 16 s on 4 vCPUs (AMD EPYC).", "r²SCAN+rVV10+SOC single point with band energies (6 atoms, 72 k-points, bands at 13 k-points): 13 s on 16 vCPUs (AMD EPYC).", "Together these used 34 vCPU-minutes."]}}